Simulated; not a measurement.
{"material": "amorphous La₈₅Ta₉Hf₆ oxide", "nominal_atomic_percent": {"Hf": 2.29, "La": 32.44, "O": 61.83, "Ta": 3.44}, "how_its_cells_were_made": "The learned potential PET-MAD-S 1.6 cooled 6 melts of about 100 atoms (starting temperature 3500 to 4200 K) at 79 to 730 K/ps, with its pressure corrected to DFT's, to 45% of their starting temperature, and then to 300 K in a few ps. VASP, in r²SCAN+rVV10 without spin, then relaxed each glass's atoms and volume at 0 K. Springs kept the hot anions from pairing. So fast a quench leaves more disorder than a real glass has, and the composition may really crystallise or unmix.", "cell": "Number 3 of 6. One cell's values scatter about the glass's.", "atoms_in_the_cell": {"Hf": 2, "La": 33, "O": 61, "Ta": 3}, "structure": {"method": "A learned potential's quench, last relaxed in r²SCAN+rVV10 by our DFT code.", "cubic_cell_side_angstrom": 11.894, "positions_angstrom": {"Hf": [[10.32, 8.15, 0.52], [0.02, 2.43, 10.15]], "La": [[3.94, 1.42, 6.44], [5.87, 7.15, 7.59], [3.87, 5.35, 5.39], [9.26, 5.01, 5.88], [6.52, 3.61, 7.54], [10.23, 5.38, 9.48], [4.22, 9.68, 4.9], [9.33, 1.49, 7.7], [0.55, 9.72, 9.88], [9.51, 9.14, 6.45], [2.95, 3.21, 1.49], [3.23, 0.53, 10.14], [10.94, 4.82, 1.32], [4.19, 6.67, 1.86], [0.74, 11.79, 7.0], [6.38, 11.22, 8.4], [1.74, 9.15, 1.58], [7.36, 8.34, 2.65], [6.51, 1.93, 10.85], [8.53, 1.9, 1.88], [1.69, 6.07, 11.01], [4.82, 9.03, 10.79], [3.85, 3.88, 9.56], [7.34, 11.88, 4.86], [10.5, 10.74, 3.17], [5.3, 0.07, 1.71], [9.18, 11.21, 11.3], [0.59, 0.36, 0.68], [0.79, 7.48, 6.97], [0.86, 3.68, 7.07], [6.47, 3.99, 3.66], [10.92, 2.4, 4.11], [6.64, 5.5, 11.82]], "O": [[4.93, 3.25, 5.62], [2.54, 11.41, 5.35], [6.11, 4.09, 9.96], [1.83, 5.61, 6.22], [10.92, 6.07, 7.35], [4.46, 5.25, 7.84], [11.38, 6.52, 11.66], [8.33, 7.71, 8.13], [5.17, 11.32, 10.62], [2.08, 11.06, 8.67], [7.6, 1.96, 6.34], [5.89, 10.28, 3.37], [5.79, 8.16, 0.83], [7.31, 3.5, 0.68], [3.45, 0.98, 3.05], [11.65, 1.81, 8.24], [2.89, 7.82, 0.04], [4.64, 7.56, 5.7], [5.17, 1.65, 8.66], [7.39, 9.77, 10.27], [1.23, 4.84, 1.15], [0.6, 4.34, 9.41], [9.6, 6.8, 2.02], [11.79, 0.21, 4.77], [11.52, 9.81, 7.59], [9.04, 7.16, 4.73], [6.91, 5.24, 5.88], [6.42, 6.04, 2.45], [9.3, 0.76, 3.85], [11.3, 5.49, 3.9], [11.32, 0.46, 10.53], [7.36, 0.38, 0.58], [2.31, 10.82, 11.7], [1.19, 11.1, 2.74], [8.97, 3.72, 3.52], [5.37, 11.43, 6.21], [11.5, 8.33, 2.34], [8.84, 4.05, 8.19], [11.42, 8.38, 5.03], [8.46, 11.11, 7.01], [1.19, 7.62, 9.23], [8.72, 6.7, 11.19], [6.38, 7.21, 10.02], [4.07, 4.58, 3.05], [8.14, 0.77, 9.59], [8.71, 9.84, 4.31], [2.56, 2.36, 8.19], [6.51, 1.54, 3.07], [3.26, 8.38, 3.13], [11.58, 9.78, 0.26], [8.89, 9.4, 1.21], [10.56, 3.46, 11.19], [1.71, 2.09, 5.31], [0.92, 1.96, 2.6], [4.41, 1.82, 0.16], [1.64, 2.17, 11.27], [5.22, 9.17, 8.4], [9.92, 8.85, 10.37], [10.65, 3.12, 6.14], [3.87, 5.0, 11.74], [10.26, 0.34, 1.33]], "Ta": [[8.12, 8.1, 9.95], [1.79, 0.67, 3.9], [10.63, 7.19, 3.72]]}}, "density": {"method": "The volume that VASP's r²SCAN+rVV10 gave after the learned potential's quench.", "known_error": "It was 4% from the measured density (root mean square) in 45 oxide glasses and dense films.", "g_per_cm3": 6.37}, "thermal_conductivity": {"method": "Calculated by the harmonic theory of Allen and Feldman, in r²SCAN+rVV10 without spin, by our plane-wave PAW DFT code. That relaxed the cell's atoms again at its volume, to 0.003 eV/Å, and found its force constants by perturbation theory, at 500 eV and Γ. They were interpolated to 4×4×4 wavevectors, with the long-ranged forces of the Born charges. A mode's diffusivity sums its couplings to the others by the heat flux, and we gave that sum's delta function a Gaussian's standard deviation of 0.81 meV, which is four spacings of the lower half of the modes. The modes have Bose–Einstein statistics, and the structure is frozen at every temperature. Anharmonicity, the long free paths of sound waves, any electrons' heat and a film's interfaces are left out.", "known_error": "It usually reads low, and it failed its check on films. For about 55 bulk oxide glasses at room temperature, it gave a median 0.8 of the measured value, and 0.65 to 1.1 for eight in ten. About a quarter of those were measured as diffusivities, which we multiplied by our own heat capacities. For 19 oxide and nitride films the median was 0.8 too, but that range was 0.5 to 1.6, and it predicted the changes between one laboratory's films no better than assuming none. In–Zn and In–Ga–Zn oxides read 0.45 to 0.75, and no oxide of Hf or Zr could be checked. Other temperatures are nearly unchecked, and the cold values can be much lower still, as Si₃N₄'s was at 100 K.", "cautions": ["Some of these results are doubtful; see the notes after them."], "at_300_k_w_per_m_k": 0.696, "along_x_y_and_z_at_300_k_w_per_m_k": [0.653, 0.692, 0.744], "by_temperature_w_per_m_k": {"100 K": 0.423, "150 K": 0.541, "200 K": 0.616, "250 K": 0.664, "300 K": 0.696, "400 K": 0.734, "500 K": 0.753, "600 K": 0.765}, "notes_on_the_results": {"cautions": ["In this cell, some interpolated modes away from Γ are imaginary, and are left out."]}}, "dielectric_response": {"method": "Perturbation theory in r²SCAN+rVV10 by our DFT code, on a shifted 2×2×2 mesh, with the ions' part from the harmonic modes at Γ. One soft mode can dominate that part in a cell.", "known_error": "These weren't themselves checked against measurements. In 356 oxide cells both constants were a median 2% above those of a method in VASP, whose static constant erred by about 25% against measured oxides. That one was 1.6 to 1.8 times too high for five of nine films with much La or Zr, and only 0.4 to 0.6 of the four highest measured constants, those of Nb₂O₅, SrTa₂O₆, LaLuO₃ and a bismuth borate.", "electronic_dielectric_constant": 4.19, "static_dielectric_constant": 22.6, "mean_born_charges_e": {"Hf": 4.49, "La": 4.05, "O": -2.59, "Ta": 5.11}}, "notes_on_the_results": {"remarks": ["2 of the 6 melts showed Bragg peaks at first, and ended amorphous only when cooled again, faster."]}, "run_times": ["r²SCAN+rVV10 relaxation, perturbation theory with a field and Allen–Feldman sums in our DFT code (99 atoms): 797 s on 16 vCPUs (AMD EPYC)."]}